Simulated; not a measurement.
{"formula": "CaCdSbI", "space_group": "R-3m", "property": "refractive index and optical absorption", "method": {"name": "r²SCAN+rVV10 by independent particles, moved to HSE06's gap, without excitons, local fields, phonons or spin–orbit coupling", "program": "dft", "known_error": "In our tests on 54 crystals with direct gaps over 1.2 eV, it missed the refractive index measured below the gap by 3% on average, while Abbe numbers were about a quarter too high, and absorption near the edge was often only half the measured."}, "notes": ["Local fields would lower the index and the absorption most for light polarised perpendicular to its layers. In our tests on four layered semiconductors, that index less the one within the layers was 0.2 to 0.6 too high, so a large birefringence may be half the real one, and a small one many times too small or of the wrong sign. If p, d or f levels of Sb and I form a band edge, spin–orbit coupling mixes them, which can brighten a weak or forbidden transition, though not one that parity forbids, and can shrink the spread between polarisations.", "The onsets share the error of HSE06's gap. In our tests on 150 semiconductors to which it gave 1 to 4 eV, HSE06 missed the measured gap by 0.3 eV on average, and was up to about 1 eV too narrow in ionic ones.", "Coordinates of k are in the reciprocal axes of the conventional cell.", "The remaining notes are on the crystal's structure and ground state.", "Without spin–orbit coupling, a narrow gap in r²SCAN+rVV10 of a compound of Sb, Te, Hg or Tl can be too wide as well as too narrow.", "With spin–orbit coupling a gap in r²SCAN+rVV10 is usually too narrow, so it needn't be nearer the real one than the gap without."], "caution": "Some of these results are doubtful; see the notes after them.", "values": {"refractive_index_at_long_wavelengths": 2.79, "electronic_permittivity": 7.77, "refractive_index_at_589_nm": 3.26, "refractive_index_at_589_nm_by_polarisation": {"across c": 3.36, "along c": 3.06}, "birefringence_at_long_wavelengths": 0.122, "birefringence_at_589_nm": 0.302, "abbe_number": null, "onset_of_direct_absorption_at_1_per_μm_eV": 1.92, "onset_above_band_gap_eV": 0.53, "onset_of_direct_absorption_at_10_per_μm_eV": 2.55, "direct_absorption_at_589_nm_per_μm": 4.9, "efficiency_of_an_ideal_solar_cell_0.5_μm_thick_by_direct_absorption_percent": 16.8}, "structure": {"cell": {"a": 4.613, "c": 43.31}, "sites": [["Ca", "6c", 0, 0, 0.0885], ["Cd", "6c", 0, 0, 0.311], ["Sb", "6c", 0, 0, 0.3796], ["I", "6c", 0, 0, 0.2059]], "relaxed_in": "r²SCAN+rVV10", "starting_structure": "a calculated one from the Alexandria database"}, "ground_state": {"method": "r²SCAN+rVV10", "program": "dft", "energy_above_hull_meV_per_atom": 9, "magnetic_order": "none"}, "notes_on_the_results": {"notes": ["Every transition is moved up by 0.28 eV, which makes the least direct gap 1.40 eV, as in HSE06. That is also its band gap, to within 0.02 eV.", "The transition across r²SCAN+rVV10's least direct gap, at the zone-boundary point k = (0, 0, 1.5), is forbidden or nearly so: its Kane energy 2|p|²/m is under 0.01 eV. The first transition at that point whose mean Kane energy is 1 eV or more lies 0.53 eV higher.", "Direct absorption that is under 1 per μm, but can still matter in a thick piece, begins at the least direct gap of 1.40 eV.", "Some polarisation reaches 1 per μm at 1.91 eV, and at 2.80 eV all of them do, a spread of 0.89 eV. By axis, it is first reached at 1.91 eV across c and 2.80 eV along c.", "Up to 8 eV, the mean ε₂, smoothed by 0.1 eV, has peaks of 20 at 3.5 eV and 4.3 at 6.4 eV.", "Light of 589 nm lies above the direct gap, so the index there is the real part of a complex one, which we haven't tested and which can change fast with the wavelength. The mean index rises by 0.2331 from 656 to 486 nm, for an Abbe number of 9.7, which doesn't count, since the crystal absorbs at or near those wavelengths.", "Sunlight (AM1.5G) offers 33.3 mA/cm² above the band gap of 1.39 eV, of which a film 500 nm thick on a mirror, with no reflection at its front, absorbs 16.9. With only the radiative loss of a perfect absorber with that gap, a film's efficiency would be 16.8%.", "Spin–orbit coupling, which is left out, narrows the least direct gap by 0.22 eV, and may move the onsets by as much. The absorption at 589 nm could then be much stronger."]}, "run_times": {"this_property": ["HSE06 single point with band energies (8 atoms, 100 k-points, bands at 2 k-points): 29 s on 16 vCPUs (AMD EPYC).", "r²SCAN+rVV10 single point with independent-particle optics (8 atoms, 100 k-points, 119 bands, k·p interpolation between the k-points): 45 s on 4 vCPUs (AMD EPYC).", "r²SCAN+rVV10 single point with independent-particle optics (8 atoms, 100 k-points, 1 k-point for the optics, 24 empty bands): 23 s on 4 vCPUs (AMD EPYC).", "Together these used 12 vCPU-minutes."]}}